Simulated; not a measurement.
{"formula": "Ti2Pd3", "space_group": "Cmcm", "property": "phonon spectrum", "method": {"name": "harmonic phonons by finite displacements in r²SCAN", "program": "The DFT code for the forces and phonopy 4.13 for the interpolation, with our own scripts for the force constants and sums", "known_error": "In our tests on crystals that r²SCAN makes metals without moments, the entropy at 298 K was typically 2% from the measured one and at worst 13% too low (13 crystals), the highest optical frequency at Γ, without any longitudinal shift, typically 4% and at worst 14% (14), and the zone's boundary wasn't tested."}, "notes": ["The force constants are from frozen waves at 6 distinct wavevectors, on a superlattice that is at least 9 Å across.", "The electrons are smeared by 0.15 eV, which weakens any anomaly that comes from the Fermi surface.", "On a superlattice under 10 Å across the displacements may be off by 5% or more, since it has few of the long waves on which they rest.", "The sums over the modes are given whether or not the crystal survives to each temperature, and leave out anharmonicity, thermal expansion and the electrons' part.", "The k-points can move a metal's low modes far: in our tests a denser mesh raised one by half in one metal, and made a large imaginary one real in another.", "An instability that the Fermi surface causes between the calculated wavevectors could be missed, as could a weak one to a uniform strain.", "The Debye temperature is that of a Debye spectrum with the same mean frequency, and can lie far from the usual one, which rests on the sound waves.", "The dispersion's lines are in the reciprocal axes of the conventional cell, and run from Γ up to the wave that doubles the primitive cell. A point with * is interpolated, which is least sure for the lowest branches, and can make a real mode imaginary. On a superlattice under 10 Å across, a low mode with * can be off by half or more, as one was in our test of HfVGe.", "Wavevectors q are in the reciprocal axes of the conventional cell."], "structure": {"cell": {"a": 14.291, "b": 4.69, "c": 4.599}, "sites": [["Ti", "8g", 0.1079, 0.2303, 0.25], ["Pd", "4c", 0, 0.7039, 0.25], ["Pd", "8g", 0.1946, 0.719, 0.25]], "relaxed_in": "r²SCAN", "starting_structure": "a measured one from the Crystallography Open Database"}, "values": {"has_imaginary_modes": false, "highest_frequency_cm-1": 285, "optical_frequencies_at_gamma_cm-1": [70, 71, 71, 84, 92, 99, 109, 124, 124, 142, 154, 154, 162, 170, 171, 178, 183, 187, 188, 189, 192, 219, 236, 242, 242, 245, 269], "frequencies_at_zone_boundary_cm-1": {"q = (1/2, 1/2, 0)": [37, 58, 69, 73, 77, 88, 95, 103, 111, 112, 122, 134, 138, 139, 150, 153, 171, 185, 185, 191, 200, 205, 217, 219, 221, 225, 226, 238, 240, 247], "q = (1, 0, 0)": [40, 46, 47, 61, 64, 76, 88, 101, 102, 113, 115, 121, 131, 145, 152, 155, 162, 175, 176, 186, 186, 186, 200, 218, 220, 238, 238, 242, 245, 248], "q = (0, 0, 1/2)": [46, 46, 76, 76, 77, 77, 107, 107, 107, 107, 121, 121, 135, 135, 165, 165, 166, 166, 185, 185, 205, 205, 216, 216, 229, 229, 232, 232, 249, 249], "q = (1, 0, 1/2)": [66, 66, 67, 67, 95, 95, 97, 97, 101, 101, 135, 135, 142, 142, 144, 144, 167, 167, 189, 189, 207, 207, 211, 211, 231, 231, 235, 235, 240, 240], "q = (1/2, 1/2, 1/2)": [68, 68, 86, 86, 90, 90, 98, 98, 115, 115, 117, 117, 139, 139, 149, 149, 170, 170, 176, 176, 189, 189, 197, 197, 225, 225, 262, 262, 285, 285]}, "dispersion_cm-1": {"(ζ, 0, 0)": {"ζ = 0": [0, 0, 0, 70, 71, 71, 84, 92, 99, 109, 124, 125, 142, 153, 154, 162, 170, 171, 178, 183, 187, 188, 189, 192, 219, 236, 242, 242, 245, 269], "ζ = 1/2*": [25, 27, 54, 58, 73, 78, 81, 83, 102, 106, 123, 128, 140, 150, 153, 154, 165, 172, 178, 184, 187, 188, 196, 203, 219, 237, 239, 244, 244, 261], "ζ = 1": [40, 46, 47, 61, 64, 76, 88, 101, 102, 113, 115, 121, 131, 145, 152, 155, 162, 175, 176, 186, 186, 186, 200, 218, 220, 238, 238, 242, 245, 248]}, "(0, ζ, 0)": {"ζ = 0": [0, 0, 0, 70, 71, 71, 84, 92, 99, 109, 124, 125, 142, 153, 154, 162, 170, 171, 178, 183, 187, 188, 189, 192, 219, 236, 242, 242, 245, 269], "ζ = 1/2*": [34, 65, 69, 70, 72, 93, 94, 104, 109, 111, 122, 137, 138, 139, 143, 165, 166, 177, 189, 193, 199, 205, 217, 219, 224, 225, 227, 231, 240, 249], "ζ = 1": [40, 46, 47, 61, 64, 76, 88, 101, 102, 113, 115, 121, 131, 145, 152, 155, 162, 175, 176, 186, 186, 186, 200, 218, 220, 238, 238, 242, 245, 248]}, "(0, 0, ζ)": {"ζ = 0": [0, 0, 0, 70, 71, 71, 84, 92, 99, 109, 124, 125, 142, 153, 154, 162, 170, 171, 178, 183, 187, 188, 189, 192, 219, 236, 242, 242, 245, 269], "ζ = 1/4*": [22, 41, 64, 73, 75, 80, 95, 97, 102, 112, 123, 126, 126, 148, 160, 164, 165, 174, 177, 183, 194, 198, 199, 208, 222, 229, 240, 240, 249, 259], "ζ = 1/2": [46, 46, 76, 76, 77, 77, 107, 107, 107, 107, 121, 121, 135, 135, 165, 165, 166, 166, 185, 185, 205, 205, 216, 216, 229, 229, 232, 232, 249, 249]}}, "density_of_states": {"bin_width_cm-1": 20, "percent_of_modes": [0, 1, 3, 10, 11, 10, 10, 8, 9, 12, 7, 9, 8, 2, 0]}, "mean_frequency_cm-1": 154, "mean_frequency_by_element_cm-1": {"Ti": 203, "Pd": 122}, "debye_temperature_of_the_mean_frequency_K": 296, "widest_gap_cm-1": 0, "zero_point_energy_meV_per_atom": 28.7, "vibrational_free_energy_meV_per_atom": {"50 K": 28, "100 K": 24, "200 K": 3, "298 K": -28, "600 K": -168, "1000 K": -414}, "vibrational_entropy_J_per_K_mol_atoms": {"50 K": 3.9, "100 K": 12.4, "200 K": 26.2, "298 K": 35.4, "600 K": 52.3, "1000 K": 65.0}, "isochoric_heat_capacity_J_per_K_mol_atoms": {"50 K": 7.9, "100 K": 16.7, "200 K": 22.3, "298 K": 23.7, "600 K": 24.6, "1000 K": 24.8}, "isochoric_specific_heat_at_298_K_J_per_g_K": 0.285, "mean_on_site_force_constant_N_per_m": {"Ti": 123, "Pd": 107}, "rms_displacement_along_one_axis_at_298_K_Å": {"Ti": 0.079, "Pd": 0.09}, "rms_displacement_along_one_axis_at_0_K_Å": {"Ti": 0.044, "Pd": 0.039}, "rms_displacement_by_axis_at_298_K_Å": {"Ti": {"a": 0.078, "b": 0.08, "c": 0.08}, "Pd": {"a": 0.075, "b": 0.095, "c": 0.099}}}, "ground_state": {"method": "r²SCAN", "program": "dft", "energy_above_hull_meV_per_atom": 0, "magnetic_order": "none"}, "notes_on_the_results": {"notes": ["The zone's boundary is listed only where a wave doubles the cell. The softest mode there has 91% of its kinetic energy on Pd, and moves the atoms mostly along c. Pd moves furthest.", "The spectrum has no gap wider than 6 cm⁻¹."]}, "run_times": {"this_property": ["r²SCAN single point (10 atoms, 512 k-points): 28 s on 4 vCPUs (AMD EPYC).", "r²SCAN single point, 41 runs: from 27 s (10 atoms, 512 k-points) to 88 s (20 atoms, 256 k-points) on 16 vCPUs, summing to 40 min.", "phonopy, phonon spectrum and thermal properties from given force constants (10 atoms): 2 s on 4 vCPUs (AMD EPYC).", "phonopy, phonon density of states from given force constants (10 atoms): 2 s on 4 vCPUs (AMD EPYC).", "phonopy, phonon dispersion from given force constants (10 atoms): 2 s on 4 vCPUs (AMD EPYC).", "Together these used 11 vCPU-hours."]}}